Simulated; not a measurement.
{"material": "amorphous Si₀.₆Ti₀.₄O₂ on Ge", "family": "amorphous insulators on silicon, germanium and other cubic channels", "design": {"channel": "Ge", "host": "Si", "guest": "Ti", "share": 0.4, "nitrogen": 0}, "what": "one cell of amorphous Si₀.₆Ti₀.₄O₂", "formula": "Ti15O74Si22", "method": "Quenched from the melt with the learned potential PET-MAD, which also gave the vibrations, and relaxed with its cell in r²SCAN (our DFT code). The gap with vibrations is from one snapshot, so its difference from the gap at rest is noisy. A gap is at Γ. It passes over one filled level for every 20 anions, and up to as many empty ones that are spread over fewer than ten atoms. The optical permittivity is from r²SCAN in VASP.", "check_against_measurements": {"summary": "This method failed its check, against internal photoemission from one group on 12 channels and photoemission from seven groups on silicon. Between channels, a change in the insulator's conduction edge over the channel's valence edge was 0.68 eV off (root mean square), where 0.5 was allowed and predicting no change gives 0.70. A change of insulator was 0.69 eV off for electrons, against 0.64, and 0.87 for holes, against 0.92. Without silica, both were about twice as far off as predicting no change. Against internal photoemission, the conduction edges of insulators other than silica lay 0.5 eV too low on silicon, on average, and 0.5 eV too high on germanium. Barriers for holes were 0.7 eV too high on average, and Al₂O₃'s and HfO₂'s on silicon 0.9 to 2.3 eV too high. Nine of the alloy channels weren't compared, SiGe among them. The channel's gap, which the barrier for electrons subtracts, is unchecked, as are the density, the permittivity and the bonds.", "properties": {}}, "caveats": ["By our own rule, a cell is partly crystallised if its cations' strongest Bragg peak is over half a perfect crystal's. Glassy ones have 0.15 to 0.4 of it, and some lie between.", "The hybrid's gaps of these glasses can miss those of real films by about 2 eV either way. Silica's is 9.9 eV against a measured 8.9 (Afanas'ev and Stesmans, 2000)."], "quench_ps": 13.8, "partly_crystallised": false, "density_g_cm3": 2.384, "optical_permittivity_zz": 2.735, "gap_ev": {"r2scan": 4.116, "hse06": 5.421, "dielectric_dependent_pbe0": 7.404, "dielectric_dependent_pbe0_with_vibrations": 7.017}, "cations": {"Si": {"anions_around": 4.0, "median_bond_angstrom": 1.62}, "Ti": {"anions_around": 4.667, "median_bond_angstrom": 1.843}}, "largest_force_left_ev_angstrom": 0.044, "structure_from_learned_potential": {"lattice_angstrom": [[12.053, 0.0, 0.0], [0.0, 12.053, 0.0], [0.0, 0.0, 12.053]], "sites_fractional": [["Si", 0.5834, 0.0027, 0.1455], ["O", 0.9687, 0.4514, 0.5204], ["O", 0.9759, 0.169, 0.2121], ["Ti", 0.8926, 0.391, 0.0433], ["Ti", 0.1343, 0.8264, 0.1662], ["Ti", 0.4253, 0.522, 0.4195], ["Ti", 0.9122, 0.2223, 0.7905], ["O", 0.6076, 0.333, 0.1986], ["O", 0.3005, 0.1107, 0.7743], ["O", 0.0189, 0.3735, 0.3231], ["O", 0.1332, 0.4924, 0.9522], ["O", 0.5707, 0.2792, 0.7695], ["Ti", 0.8708, 0.8683, 0.3907], ["O", 0.3797, 0.3031, 0.8538], ["Si", 0.6628, 0.4007, 0.4839], ["O", 0.8912, 0.5539, 0.3585], ["O", 0.9023, 0.7599, 0.2758], ["O", 0.2605, 0.8763, 0.1005], ["O", 0.3789, 0.9325, 0.9227], ["O", 0.7098, 0.5107, 0.5471], ["Ti", 0.3004, 0.3171, 0.2631], ["O", 0.0906, 0.7094, 0.8959], ["O", 0.4584, 0.961, 0.1334], ["O", 0.7225, 0.5287, 0.7995], ["O", 0.5352, 0.4236, 0.4556], ["O", 0.8655, 0.9993, 0.2811], ["Si", 0.6696, 0.5089, 0.9225], ["O", 0.7524, 0.4371, 0.9934], ["Si", 0.528, 0.252, 0.1263], ["O", 0.7332, 0.3794, 0.3722], ["Ti", 0.4805, 0.6381, 0.9876], ["O", 0.7692, 0.2093, 0.7515], ["O", 0.6155, 0.105, 0.637], ["O", 0.9601, 0.851, 0.7841], ["Si", 0.6565, 0.2266, 0.6829], ["Ti", 0.2944, 0.9634, 0.7999], ["O", 0.9349, 0.5646, 0.0497], ["Si", 0.0851, 0.8066, 0.8047], ["Si", 0.1907, 0.6806, 0.3869], ["O", 0.1729, 0.2385, 0.2394], ["O", 0.8242, 0.3365, 0.1719], ["O", 0.8106, 0.8047, 0.033], ["O", 0.4031, 0.2541, 0.1717], ["Si", 0.2809, 0.3425, 0.5303], ["O", 0.9679, 0.2908, 0.6704], ["O", 0.1371, 0.7538, 0.6932], ["Ti", 0.8732, 0.6963, 0.1114], ["Si", 0.821, 0.6576, 0.3202], ["O", 0.3472, 0.6783, 0.6489], ["O", 0.7366, 0.1807, 0.3039], ["O", 0.5014, 0.5296, 0.6858], ["Si", 0.7428, 0.0515, 0.3202], ["Si", 0.3923, 0.5903, 0.738], ["O", 0.646, 0.9765, 0.2649], ["Si", 0.0392, 0.3896, 0.615], ["O", 0.3362, 0.2794, 0.6368], ["O", 0.9166, 0.3009, 0.9189], ["Si", 0.8805, 0.9587, 0.7777], ["O", 0.0162, 0.7537, 0.0958], ["O", 0.1789, 0.2939, 0.7965], ["O", 0.2229, 0.4353, 0.1916], ["O", 0.7932, 0.9577, 0.8796], ["Ti", 0.0876, 0.6203, 0.017], ["Si", 0.252, 0.7691, 0.6252], ["O", 0.5851, 0.1334, 0.1444], ["O", 0.2184, 0.7495, 0.4978], ["O", 0.6741, 0.2999, 0.5727], ["O", 0.2963, 0.5033, 0.7691], ["O", 0.1601, 0.9134, 0.8418], ["Ti", 0.6841, 0.985, 0.5836], ["Si", 0.0014, 0.4859, 0.3955], ["O", 0.306, 0.632, 0.3349], ["O", 0.7589, 0.0027, 0.4465], ["O", 0.762, 0.6324, 0.2038], ["O", 0.3222, 0.4718, 0.518], ["O", 0.305, 0.8872, 0.6676], ["Si", 0.0491, 0.2861, 0.2208], ["O", 0.0261, 0.3527, 0.1074], ["Si", 0.3839, 0.8852, 0.0495], ["Si", 0.5083, 0.3247, 0.8791], ["O", 0.5454, 0.4528, 0.9004], ["Si", 0.2999, 0.2441, 0.7621], ["O", 0.8757, 0.0192, 0.0717], ["Si", 0.9538, 0.042, 0.1802], ["O", 0.5157, 0.653, 0.4469], ["O", 0.4012, 0.4568, 0.2868], ["O", 0.3103, 0.2847, 0.4134], ["O", 0.538, 0.2645, 0.9934], ["Ti", 0.3054, 0.5531, 0.1894], ["O", 0.6326, 0.624, 0.9811], ["O", 0.5898, 0.8818, 0.5306], ["Ti", 0.6203, 0.7356, 0.5034], ["O", 0.6616, 0.9551, 0.0487], ["O", 0.067, 0.4787, 0.7125], ["O", 0.7574, 0.7333, 0.4169], ["O", 0.4051, 0.5446, 0.0751], ["O", 0.1036, 0.576, 0.3955], ["O", 0.1487, 0.3421, 0.554], ["O", 0.9498, 0.0731, 0.7829], ["Si", 0.7264, 0.3102, 0.2572], ["O", 0.4485, 0.768, 0.0519], ["O", 0.0573, 0.9598, 0.1841], ["Si", 0.7879, 0.9353, 0.01], ["O", 0.4261, 0.6573, 0.8489], ["O", 0.653, 0.7061, 0.6463], ["O", 0.9697, 0.8655, 0.479], ["Ti", 0.6473, 0.5605, 0.6753], ["O", 0.1443, 0.7758, 0.3039], ["O", 0.1979, 0.6538, 0.1181], ["Ti", 0.1687, 0.4442, 0.8165], ["O", 0.7986, 0.9464, 0.6692]]}, "structure_after_r2scan": {"lattice_angstrom": [[12.413, -0.143, -0.049], [-0.143, 11.782, -0.383], [-0.049, -0.383, 12.016]], "sites_fractional": [["Si", 0.5877, 0.9982, 0.1441], ["O", 0.9822, 0.4383, 0.5218], ["O", 0.9684, 0.1703, 0.2107], ["Ti", 0.8824, 0.3923, 0.0421], ["Ti", 0.1333, 0.8304, 0.181], ["Ti", 0.4177, 0.5198, 0.4108], ["Ti", 0.9111, 0.2207, 0.778], ["O", 0.6021, 0.3313, 0.2051], ["O", 0.3106, 0.1028, 0.765], ["O", 0.0217, 0.3789, 0.3133], ["O", 0.122, 0.4891, 0.9466], ["O", 0.6139, 0.2866, 0.7846], ["Ti", 0.866, 0.8801, 0.4023], ["O", 0.4105, 0.2957, 0.8233], ["Si", 0.6511, 0.4227, 0.4786], ["O", 0.9002, 0.5599, 0.38], ["O", 0.9053, 0.7626, 0.2885], ["O", 0.2569, 0.8891, 0.1237], ["O", 0.3656, 0.9353, 0.9413], ["O", 0.6847, 0.5492, 0.5381], ["Ti", 0.2978, 0.3086, 0.2429], ["O", 0.0783, 0.7154, 0.8997], ["O", 0.4639, 0.9579, 0.1427], ["O", 0.7138, 0.5638, 0.812], ["O", 0.5281, 0.4247, 0.4404], ["O", 0.8608, 0.0024, 0.2851], ["Si", 0.6683, 0.5301, 0.9333], ["O", 0.7529, 0.4567, 0.9932], ["Si", 0.5286, 0.2477, 0.121], ["O", 0.7286, 0.3973, 0.3734], ["Ti", 0.474, 0.6371, 0.9914], ["O", 0.7879, 0.2099, 0.6968], ["O", 0.61, 0.1217, 0.6182], ["O", 0.958, 0.8453, 0.7721], ["Si", 0.6658, 0.2411, 0.6691], ["Ti", 0.2889, 0.9627, 0.815], ["O", 0.9399, 0.5585, 0.0552], ["Si", 0.0783, 0.8063, 0.8043], ["Si", 0.1939, 0.6819, 0.3913], ["O", 0.1659, 0.2362, 0.2168], ["O", 0.8123, 0.3418, 0.1682], ["O", 0.8118, 0.7848, 0.0376], ["O", 0.4041, 0.2411, 0.1583], ["Si", 0.2835, 0.3274, 0.5124], ["O", 0.9969, 0.2857, 0.6778], ["O", 0.1355, 0.7433, 0.6975], ["Ti", 0.8779, 0.69, 0.1236], ["Si", 0.8295, 0.6567, 0.3335], ["O", 0.334, 0.6555, 0.6562], ["O", 0.738, 0.1902, 0.3064], ["O", 0.4964, 0.5196, 0.6849], ["Si", 0.7437, 0.0592, 0.324], ["Si", 0.3975, 0.5874, 0.7461], ["O", 0.6456, 0.985, 0.2661], ["Si", 0.0598, 0.3787, 0.6078], ["O", 0.3381, 0.2649, 0.616], ["O", 0.8948, 0.3022, 0.9082], ["Si", 0.8723, 0.9471, 0.7774], ["O", 0.0157, 0.7535, 0.1078], ["O", 0.2044, 0.2905, 0.7916], ["O", 0.2211, 0.429, 0.1732], ["O", 0.7924, 0.932, 0.8815], ["Ti", 0.0829, 0.6223, 0.0155], ["Si", 0.2511, 0.7555, 0.6377], ["O", 0.5911, 0.1299, 0.1242], ["O", 0.2279, 0.7505, 0.5064], ["O", 0.6648, 0.3385, 0.5799], ["O", 0.3143, 0.5026, 0.8033], ["O", 0.1517, 0.9194, 0.844], ["Ti", 0.6831, 0.992, 0.583], ["Si", 0.0064, 0.4865, 0.4015], ["O", 0.3012, 0.6303, 0.3319], ["O", 0.7594, 0.0163, 0.4504], ["O", 0.7759, 0.6178, 0.2148], ["O", 0.3225, 0.4611, 0.5084], ["O", 0.3109, 0.8708, 0.6916], ["Si", 0.0457, 0.2862, 0.2088], ["O", 0.0125, 0.3454, 0.0968], ["Si", 0.3738, 0.8874, 0.0653], ["Si", 0.5258, 0.3284, 0.8754], ["O", 0.5503, 0.4638, 0.9028], ["Si", 0.3162, 0.2368, 0.7452], ["O", 0.8751, 0.0033, 0.0746], ["Si", 0.9485, 0.037, 0.1851], ["O", 0.5095, 0.6552, 0.4417], ["O", 0.3925, 0.4529, 0.2735], ["O", 0.3106, 0.2715, 0.3897], ["O", 0.5387, 0.2734, 0.992], ["Ti", 0.2994, 0.5521, 0.1783], ["O", 0.6217, 0.6376, 0.0076], ["O", 0.6021, 0.8784, 0.5236], ["Ti", 0.6224, 0.7219, 0.507], ["O", 0.6642, 0.9356, 0.0527], ["O", 0.1061, 0.4775, 0.6974], ["O", 0.7613, 0.7359, 0.4258], ["O", 0.3951, 0.5348, 0.0639], ["O", 0.1081, 0.5766, 0.4039], ["O", 0.1549, 0.321, 0.5341], ["O", 0.9346, 0.0693, 0.7908], ["Si", 0.7216, 0.3173, 0.2576], ["O", 0.4204, 0.7608, 0.0622], ["O", 0.0518, 0.9611, 0.1989], ["Si", 0.7865, 0.9151, 0.0123], ["O", 0.4483, 0.6698, 0.8464], ["O", 0.6199, 0.7176, 0.6601], ["O", 0.9639, 0.8917, 0.4895], ["Ti", 0.6339, 0.5736, 0.6867], ["O", 0.1445, 0.778, 0.316], ["O", 0.1936, 0.6564, 0.117], ["Ti", 0.1826, 0.4413, 0.8173], ["O", 0.7889, 0.9409, 0.6697]]}, "run_times": ["r²SCAN and HSE06 on the channel's crystal in our DFT code (8 atoms): 44 s on 16 vCPUs (Intel Xeon).", "melt, quench and vibrations of the glass with PET-MAD, 6 runs (111 atoms): 844 to 1,694 s each on 4 vCPUs (AMD EPYC, Intel Xeon).", "r²SCAN relaxation of the glass in our DFT code, 6 runs (111 atoms): 128 to 650 s each on 16 vCPUs (AMD EPYC).", "levels of the glass in our DFT code, once with HSE06 and twice with dielectric-dependent PBE0, 6 runs (111 atoms): 292 to 588 s each on 16 vCPUs (AMD EPYC, Intel Xeon).", "melt and quench of the insulator on the channel with PET-MAD, 10 runs (239 atoms): 868 to 1,263 s each on 16 vCPUs (AMD EPYC).", "r²SCAN relaxation of the stack in our DFT code, 10 runs (239 atoms): 219 to 522 s each on 16 vCPUs (AMD EPYC, Intel Xeon)."]}